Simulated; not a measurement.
{"material": "amorphous TeO₂", "defect": "electrons trapped by the film itself, singly and as a closed-shell pair", "method": "These results are calculated by density functional theory, in the hybrid HSE06 unless a key names another functional. The film is modelled by 6 periodic cells, with no surface, which were chosen from 8 for a low energy and a wide gap. First the learned potential PET-MAD-S 1.6 quenched them from the melt at about 50 K/ps, with springs to keep hot anions from pairing. r²SCAN then aged each by keeping whichever of over 100 local disturbances lowered it, and r²SCAN+rVV10 relaxed it to zero stress. Plain r²SCAN then relaxed its atoms once more. Each site is one cell, with the deepest trap that was found in it at each charge. A pair can lie elsewhere than a single carrier, or switch several bonds, so U needn't be one trap's. Our plane-wave PAW DFT code relaxed each charge at fixed volume and spin, first in r²SCAN (500 eV) from distorted starts and from the neighbouring charges' structures, and then in HSE06 (450 eV) from the best of those, at Γ. Spin–orbit coupling and zero-point motion are left out. Charged cells have Kumagai and Oba's correction, and vertical levels that of Gake et al., both in our own code, with the film's dielectric constants from perturbation theory in r²SCAN, at Γ in one to three of its cells.", "known_error": "In our tests, mostly on vacancies, H and main-group guests in oxides and nitrides, a site's thermodynamic level in HSE06 moved by 0.05 eV in VASP at the same structures (root mean square), by 0.2 in a cell four times as large, and by 0.2 with 60% more starts, which moved a mean of six sites by 0.1. Most hardly moved, and a few by 1 eV or more. Those starts moved HSE06's vertical levels by 0.4 eV, and formation energies in both HSE06 and r²SCAN by 0.2, apart from two sites in Si₃N₄. Where we compared them, HSE06's gaps of such cells lay from about 1.5 eV under measured ones (SiO₂ and AlN) to about 1 over (Nb₂O₅), so whether a level near an edge is in a real film's gap isn't settled.", "check_against_measurements": "In HSE06, eleven vertical levels in amorphous oxides were 0.9 eV from measured absorption, photoemission and detrapping energies (root mean square), which misses our bar of 0.6, though an absorption also has the attraction that these leave out. The error in a change was 1.2 eV, against 2.1 for predicting none. HSE06's thermodynamic levels in two silicate glasses failed against redox potentials in melts: under 80% of pairs were in order, and changes were worse than predicting none. A melt compensates each charge and these cells don't, and the errors follow the defect's charge, by about 1 eV for each unit.", "definitions": "A level is the Fermi level at which two relaxed charges are equal in energy, whatever barrier lies between them. A vertical level keeps the atoms of its first charge, and has no attraction between electron and hole. Each method's edges are its own highest filled and lowest empty levels of the same cell with nothing added. They can be tail states, and they and the film's own traps can lie on the miscoordinated atoms that a fast quench leaves. U is the level at which a charge gains an electron less that at which it loses one. A carrier counts as spread if under about half of it lies in a sphere of 15 atoms' volume. So small a cell can't hold a shallow, hydrogen-like state. A state with no unpaired electron is spin-restricted. Each method has its own state of each charge, which is the lowest that it found, except that one with a spread carrier has to be 0.7 eV lower to count. Charges that weren't tried can be lower, as the film itself can trap further carriers. A bond is any contact within 0.45 Å of the covalent radii's sum that no third atom bridges at over 80°.", "charges_tried": ["0", "−1", "−2"], "sites": 6, "levels": [{"charges": "0/−1", "above_valence_edge_in_hse06_ev": {"mean": 3.03, "standard_deviation": 0.13, "sites": 6}, "below_conduction_edge_in_hse06_ev": {"mean": 0.89, "standard_deviation": 0.11, "sites": 6}, "above_valence_edge_by_site_in_hse06_ev": [3.14, 3.13, 3.14, 2.85, 2.91, 3.02], "above_valence_edge_in_r2scan_ev": {"mean": 2.48, "standard_deviation": 0.17, "sites": 6}}, {"charges": "−1/−2", "above_valence_edge_in_hse06_ev": {"mean": 2.02, "standard_deviation": 0.24, "sites": 6}, "below_conduction_edge_in_hse06_ev": {"mean": 1.9, "standard_deviation": 0.25, "sites": 6}, "above_valence_edge_by_site_in_hse06_ev": [2.16, 1.99, 1.89, 2.1, 2.33, 1.63], "above_valence_edge_in_r2scan_ev": {"mean": 1.57, "standard_deviation": 0.22, "sites": 6}}, {"charges": "0/−2", "above_valence_edge_in_hse06_ev": {"mean": 2.52, "standard_deviation": 0.12, "sites": 6}, "below_conduction_edge_in_hse06_ev": {"mean": 1.4, "standard_deviation": 0.11, "sites": 6}, "above_valence_edge_by_site_in_hse06_ev": [2.65, 2.56, 2.52, 2.47, 2.62, 2.33], "above_valence_edge_in_r2scan_ev": {"mean": 2.02, "standard_deviation": 0.12, "sites": 6}}], "vertical_levels": [{"from_charge": "−1", "to_charge": "0", "above_valence_edge_in_hse06_ev": {"mean": 0.97, "standard_deviation": 0.5, "sites": 6}, "below_conduction_edge_in_hse06_ev": {"mean": 2.96, "standard_deviation": 0.52, "sites": 6}, "above_valence_edge_by_site_in_hse06_ev": [0.94, 1.71, 0.48, 0.35, 1.16, 1.17]}, {"from_charge": "−1", "to_charge": "−2", "above_valence_edge_in_hse06_ev": {"mean": 3.51, "standard_deviation": 0.44, "sites": 6}, "below_conduction_edge_in_hse06_ev": {"mean": 0.41, "standard_deviation": 0.46, "sites": 6}, "above_valence_edge_by_site_in_hse06_ev": [3.53, 4.14, 3.02, 3.05, 3.89, 3.47], "notes_on_hse06": ["At 2 of the 6 sites it lies within the conduction band."]}, {"from_charge": "−2", "to_charge": "−1", "above_valence_edge_in_hse06_ev": {"mean": 0.93, "standard_deviation": 0.19, "sites": 6}, "below_conduction_edge_in_hse06_ev": {"mean": 3.0, "standard_deviation": 0.19, "sites": 6}, "above_valence_edge_by_site_in_hse06_ev": [0.94, 0.79, 0.97, 1.21, 1.0, 0.66]}], "u_by_charge_in_hse06_ev": {"−1": {"mean": -1.01, "standard_deviation": 0.31, "sites": 6}}, "states_in_hse06": [{"charge": "0", "sites_where_it_is_the_lowest_of_the_charges_tried_somewhere_in_the_gap": 6, "sites_by_unpaired_electrons": {"0": 6}}, {"charge": "−1", "sites_by_where_its_carriers_lie": {"bound": 6}, "sites_where_it_is_the_lowest_of_the_charges_tried_somewhere_in_the_gap": 0, "sites_by_unpaired_electrons": {"1": 6}, "sites_by_element_with_most_spin": {"Te": 6}}, {"charge": "−2", "sites_by_where_its_carriers_lie": {"bound": 6}, "sites_where_it_is_the_lowest_of_the_charges_tried_somewhere_in_the_gap": 6, "sites_by_unpaired_electrons": {"0": 6}}], "film": {"cells": 6, "atoms_in_a_cell": {"O": 68, "Te": 34}, "atoms_of_all_its_cells_by_number_of_bonds_in_r2scan": {"O": {"1": 22, "2": 363, "3": 23}, "Te": {"3": 36, "4": 129, "5": 39}}, "density_in_r2scan_rvv10_g_per_cm3": 5.56, "static_dielectric_constant_in_r2scan": 26.13, "electronic_dielectric_constant_in_r2scan": 4.64, "gap_in_hse06_ev": 3.92, "gap_in_r2scan_ev": 3.1}, "run_times": ["a batch of r²SCAN relaxations in our DFT code, 84 runs (102 atoms): 10 to 813 s each on 16 vCPUs (AMD EPYC).", "a batch of HSE06 relaxations in our DFT code, 26 runs (102 atoms): 57 to 1,814 s each on 16 vCPUs (AMD EPYC).", "a batch of HSE06 single points in our DFT code, 6 runs (102 atoms): 142 to 382 s each on 16 vCPUs (AMD EPYC, Intel Xeon)."]}